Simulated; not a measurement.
{"formula": "La2FeCo3Si4", "space_group": "P-4m2", "property": "magnetic moments under pressure", "method": {"name": "r²SCAN, from cells of slightly less and more volume with the shape and atoms relaxed, at 0 K", "program": "dft", "known_error": "In our tests of r²SCAN on three strongly magnetic metals, the net moment's fall with pressure was within 12% of the measured one in two of them, but three times too small in YFe₂, and in 29 crystals whose d ln m/d ln V was 1 or more, another meta-GGA found no magnetic order in half, and typically differed by a factor of two in the rest."}, "notes": ["The remaining notes are on the crystal's structure and ground state.", "r²SCAN puts the magnetic metals Cr, Fe and Co too low in energy beside many of their compounds, so one that has been made can seem unstable, most of all where that element is among its competing phases.", "r²SCAN can give a metal moments that are too large, or that the real one lacks, and can choose the wrong order."], "caution": "The crystal's structure or ground state is in some doubt; see the notes after the results.", "structure": {"cell": {"a": 4.047, "c": 10.016}, "sites": [["La", "2g", 0, 0.5, 0.2526], ["Fe", "1a", 0, 0, 0], ["Co", "1b", 0.5, 0.5, 0], ["Co", "1c", 0.5, 0.5, 0.5], ["Co", "1d", 0, 0, 0.5], ["Si", "2g", 0, 0.5, 0.6082], ["Si", "2g", 0, 0.5, 0.888]], "relaxed_in": "r²SCAN", "starting_structure": "a guess, made by putting other elements into another crystal's structure, and relaxing or resizing it with learned potentials"}, "values": {"log_moment_slope_with_log_volume": 2.53, "hydrostatic_bulk_modulus_GPa": 104}, "ground_state": {"method": "r²SCAN", "program": "dft", "energy_above_hull_meV_per_atom": 18, "magnetic_order": "antiferromagnetic", "kind_of_order_is_decided_in_this_method": false}, "notes_on_the_results": {"notes": ["With 2% less and more volume (steps of 0.02 in ln V), and the shape and atoms relaxed, in the same magnetic order, the pressure changes by +2.16 and −1.98 GPa, which is a bulk modulus of 104 GPa. Each 1% of volume changes a by 0.27% and c by 0.47%.", "The integral of the spin density's size, which is 0.57 μB per atom, changes by −5.32% when squeezed and by +4.81% when stretched, so d ln m/d ln V is 2.53.", "The remaining notes are on the crystal's structure and ground state.", "The magnetic order is undecided, since the lowest states are too close to rank with confidence.", "In its magnetic order, a distortion strains the crystal by up to 0.8%, which is averaged out in the structure that is given."]}, "run_times": {"this_property": ["r²SCAN relaxation in a fixed cell, 8 runs (20 atoms, 280 k-points, spin-polarised): from 61 s (2 steps) to 1.9 min (3 steps) on 16 vCPUs (AMD EPYC), summing to 11 min."]}}